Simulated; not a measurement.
{"formula": "Ag2FeF6", "space_group": "P4_2/mnm", "property": "orbital make-up of the electronic states", "method": {"name": "r²SCAN+U (U = 2.5 eV on Fe), with Löwdin's projections of the states", "program": "our DFT code", "known_error": "In our tests on eleven compounds of Cr to Ni, VASP's U, which acts on other orbitals than our DFT code's, gave the d states 1 to 9 points more of the valence edge, in one made the lowest empty state another band's, and moved the d states' centre up by up to 0.4 eV and the anion's p down by up to 0.6 in the five where those were compared, while another choice of orbitals often changes a share by 10 to 60% of itself."}, "notes": ["Our DFT code projects the states on free atoms' orbitals, made orthogonal by Löwdin's method, and our own script averages over energy, so counts and shares are approximate.", "A shell's centre is the mean energy of the middle 80% of its filled states, over all its element's atoms, and its marks are the means around their 10% and 90% points. Its count includes its share of the bonds, so a formally empty shell has one too.", "What a shell has below the lowest energy that is counted, as in the 2s bands of N, O and F, is left out, so its count can be short.", "Energies are from the Fermi level, and states are counted down to −12 eV. A shell may have gaps between its marks, so its centre is a mean and needn't be a level. Weight in a distant band can pull a mark far out, and the centre too.", "The U lowers the filled states of the shell that it acts on and raises the empty ones, so these figures depend on its size.", "Densities of states are of both spins, and are converged to about 5%, except beside narrow peaks and in dips. Those at the Fermi level are averaged over about 0.1 eV, so beside a steep edge they take in its tail.", "The rest of the states lies in shells that aren't named, such as most elements' outer s, or in no orbital, as between the atoms. Most metals' empty p shells aren't projected on, so their neighbours' counts and shares take in part of that weight.", "The remaining notes are on the crystal's structure and ground state.", "r²SCAN+U can choose the wrong magnetic order, or give one to a crystal that really has none."], "caution": "The crystal's structure or ground state is in some doubt; see the notes after the results.", "structure": {"cell": {"a": 4.964, "c": 10.324}, "sites": [["Ag", "4e", 0, 0, 0.3366], ["Fe", "2a", 0, 0, 0], ["F", "4f", 0.2706, 0.2706, 0], ["F", "8j", 0.3125, 0.3125, 0.3593]], "relaxed_in": "r²SCAN+U (U = 2.5 eV on Fe)", "starting_structure": "a calculated one from the Open Quantum Materials Database"}, "values": {"filled_shells": {"Ag 4d": {"electrons_per_atom": 9.6, "centre_eV": -1.8, "lower_mark_eV": -4.3, "upper_mark_eV": -0.6}, "Fe 3d": {"electrons_per_atom": 5.5, "centre_eV": -6.64, "lower_mark_eV": -7.9, "upper_mark_eV": -2.8}, "F 2p": {"electrons_per_atom": 5.7, "centre_eV": -4.05, "lower_mark_eV": -5.8, "upper_mark_eV": -2.0}}, "states_at_the_fermi_level_per_eV_per_atom": 0.42, "mean_states_per_eV_per_atom_in_ranges_from_the_fermi_level": {"−1.5 to 0 eV": 0.68, "−0.3 to 0 eV": 0.32, "0 to 0.3 eV": 0.36, "0 to 1.5 eV": 0.074}, "shares_at_the_fermi_level_percent": {"Ag 4d": 66, "F 2p": 30, "Fe 3d": 2, "the rest": 2}, "states_at_the_fermi_level_per_eV_per_atom_of_its_element": {"Ag 4d": 1.24, "Fe 3d": 0.071, "F 2p": 0.19}}, "ground_state": {"method": "r²SCAN+U", "program": "our DFT code", "energy_above_hull_meV_per_atom": 24, "magnetic_order": "ferrimagnetic"}, "notes_on_the_results": {"notes": ["Within 1.5 eV of the Fermi level the density of states, per eV and atom and averaged over about 0.1 eV, is highest (1.99) at the lower end of that range. Within 1.5 eV of the Fermi level it is lowest (0.000) at +1.20 eV.", "The remaining notes are on the crystal's structure and ground state.", "The electrons with a U may settle in several states, and this is the lowest that a search found in this cell.", "The crystal comes out as a metal with its U, which suits insulators: a U favours moments, and an order of charges or orbitals that would open a gap can be missed."]}, "run_times": {"this_property": ["Our DFT code, r²SCAN+U single point with density of states (18 atoms, 196 k-points, 1,183-point k-mesh for the density of states, spin-polarised): 53 s on 16 vCPUs (AMD EPYC)."]}}